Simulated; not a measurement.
{"formula": "BaEuAg2", "space_group": "Pmn2_1", "property": "plasma frequency and Fermi velocity", "method": {"name": "r²SCAN", "program": "The DFT code and BoltzTraP2 26.3.1", "known_error": "In our tests on 28 metals, its plasma frequencies missed the measured ones by 13% in the median and were mostly too high, most of all in the magnets Fe and FeSn, at 1.7 and 2.6 times the measured."}, "notes": ["BoltzTraP2 interpolated the bands from 378 irreducible k-points. The sums over the Fermi surface are at 300 K, without spin–orbit coupling. The plasma frequency is Drude's, unscreened. All electrons are taken to have one mean free path λ, which isn't calculated. Correlations that make electrons heavier are left out.", "These are the figures of the magnetic order that is given, and can change much with that order.", "The remaining notes are on the crystal's structure and ground state.", "r²SCAN puts Eu's filled 4f levels too high, which narrows the gap of a compound of divalent Eu or closes it, and its volume can be 5% too small.", "r²SCAN can choose the wrong magnetic order in a metal."], "structure": {"cell": {"a": 4.842, "b": 8.396, "c": 6.369}, "sites": [["Ba", "2a", 0, 0.0737, 0], ["Eu", "2a", 0, 0.5663, 0.2361], ["Ag", "2a", 0, 0.239, 0.4938], ["Ag", "2a", 0, 0.693, 0.7509]], "relaxed_in": "r²SCAN", "starting_structure": "a calculated one from the Open Quantum Materials Database"}, "values": {"plasma_frequency_eV": 2.62, "rms_fermi_velocity_1e5_m_per_s": 3.61, "resistivity_times_mean_free_path_1e-16_ohm_m2": 27.7, "lowest_plasma_frequency_eV": 2.43, "highest_plasma_frequency_eV": 2.95, "resistivity_times_mean_free_path_along_best_axis_1e-16_ohm_m2": 22.2, "resistivity_times_mean_free_path_along_worst_axis_1e-16_ohm_m2": 32.0, "spin_polarisation_of_current_percent": -12}, "ground_state": {"method": "r²SCAN", "program": "dft", "energy_above_hull_meV_per_atom": 15, "magnetic_order": "ferromagnetic"}, "notes_on_the_results": {"notes": ["The plasma frequency is 2.95 eV along a, 2.44 along c and 2.43 along b, with a root mean square of 2.62.", "The resistivity times λ is 22.2 × 10⁻¹⁶ Ω m² along a, 31.2 along b and 32.0 along c, with a harmonic mean of 27.7.", "The mean plasma frequency is 1.74 eV for the majority spin and 1.96 eV for the minority spin, which add in squares. In these sums the two spins have 0.37 and 0.28 states per eV and atom, with root-mean-square velocities of 3.16 and 4.13 × 10⁵ m/s. With one relaxation time, the current's spin polarisation is 12%, in favour of the minority spin."]}, "run_times": {"this_property": ["r²SCAN single point with band energies, 5 runs (8 atoms, 320 k-points, spin-polarised): from 44 s (bands at 320 k-points) to 97 s (bands at 378 k-points) on 16 vCPUs, summing to 5.5 min.", "BoltzTraP2, band interpolation and Boltzmann transport, 3 runs (8 atoms): from 5 s (22 bands, 60 irreducible k-points) to 8 s (22 bands, 378 irreducible k-points) on 4 vCPUs (AMD EPYC), summing to 20 s.", "Together these used 89 vCPU-minutes."]}}